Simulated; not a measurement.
{"material": "amorphous SiO₂/largely crystalline HfO₂ with an oxide layer of 75% Li and 25% Ca", "family": "dipole layers between amorphous silica and largely crystalline hafnia", "design": {"dopant": "Li", "codopant": "Ca", "share": 25}, "added_cations_1e14_per_cm2": {"Ca": 1.81, "Li": 5.44}, "method": "Learned potentials made this structure. NEP89 quenched the two films, and PET-MAD relaxed them, and then, with every mass set to 25 u, melted the middle of the stack at 5000 K, held it at 3200 K for 4.5 ps, cooled it to 1400 K in 9 ps and then to 100 K, and relaxed it. r²SCAN at 500 eV (PAW, Γ point, dipole correction) then relaxed it for up to 12 steps, towards 0.12 eV/Å. Atoms tagged 0 stayed where the potentials put them, and those tagged 2 moved as one body. The undoped stacks' and crystalline oxides' values were calculated beforehand in the DFT code, with the same PAW files. A threshold shift is the vacuum step of a blank, which is the same stack with a layer of HfO₂, less this stack's.", "check_against_measurements": "This method missed its check: for six elements, differences between mean shifts were 0.32 V off, where 0.25 was allowed and predicting no change gives 0.44. That supports a large change's direction, and not its size. The other quantities are unchecked. No measured shift was compared for Ca. No measured shift was compared for Li.", "limits": "There is no silicon channel, gate metal or fixed charge, and the layer was put at the interface by hand. The potentials have no explicit long-range electrostatics. PET-MAD's energies favour large dipoles more than r²SCAN's do, so it probably exaggerates differences between layers. The slab's free faces can set its gap. The melt's height is fixed by an assumed volume for each oxide, which the added thickness mostly repeats.", "note": "This is one small glass. Its step scatters from glass to glass by 0.6 to 1.2 V, depending on the layer, so only the mean of many is a prediction. A state's shares are as the DFT code divides it among the atoms, and another division would give other shares.", "zero_of_the_shifts": "The blank only adds HfO₂ to HfO₂, which should shift nothing, yet its vacuum step lies 0.26 ± 0.05 V from that of the stack with no layer, for an unknown cause. So the zero of these shifts is unsure by about that much, and those from the blank were mostly more negative than the measured ones.", "threshold_shift_of_all_cells_V": {"mean": -0.872, "standard_error": 0.086, "cells": 127, "mean_from_the_stack_with_no_layer": -0.613}, "r2SCAN": {"vacuum_step_hafnia_less_silica_eV": -0.117, "slab_gap_eV": 4.028, "highest_filled_state_shares": {"O": 0.96, "Si": 0.0, "Hf": 0.04, "Li": 0.0, "Ca": 0.0}, "lowest_empty_state_shares": {"O": 0.67, "Si": 0.26, "Hf": 0.03, "Li": 0.03, "Ca": 0.01}, "threshold_shift_V": -1.475, "largest_force_left_eV_per_angstrom": 0.107, "dopants": {"Ca": {"effective_coordination_number": 5.65, "oxygen_bond_angstrom": 2.326, "share_of_its_oxygens_on_Si": 0.4, "share_of_its_oxygens_on_Hf": 0.8}, "Li": {"effective_coordination_number": 3.2, "oxygen_bond_angstrom": 1.981, "share_of_its_oxygens_on_Si": 0.5, "share_of_its_oxygens_on_Hf": 0.72}}, "Si_O_Si_bridges": 44, "oxygens_on_one_Si": 8, "O_O_bonds": 0}, "structure_from_the_learned_potentials": {"cell_angstrom": [10.5, 10.5, 27.0], "elements": "O O O Si O Si O Si O O O Si Si O Si O Si O O Si O O O Si Si O O O Si Si O Si O Si O Si O Si O Si O O Si O Si O O O O Si O O O O O O O O O O Si O Si O Si O O O O O Si O O O O O Hf O Hf Hf Hf Hf O O O O Hf O O Hf O O Hf O O Hf O O Hf O O O Hf O O O O Hf O Hf Hf O O O Hf O Hf O Hf O Hf O O Hf O O O O O O O O O O Hf Hf O Hf O Hf O O Hf O O O O Li Ca O Li O Li Li Li Li Ca", "tags": "0001011001011100000101101101110001101010100110110100101011000011010100011111211122112121222222122211211121212212221112121112222121121121221221121111111111111", "positions_angstrom": [[5.747, 2.725, 7.365], [1.735, 3.892, 5.396], [0.318, 4.396, 7.543], [6.169, 3.158, 8.846], [6.294, 5.914, 7.225], [3.516, 3.967, 10.439], [3.934, 7.092, 13.147], [0.259, 4.372, 5.916], [9.318, 0.576, 5.135], [10.415, 3.905, 12.125], [5.131, 6.697, 5.129], [9.75, 9.552, 10.422], [0.945, 4.97, 8.924], [2.079, 3.989, 9.589], [8.843, 1.992, 5.795], [10.344, 5.91, 5.512], [7.461, 5.685, 8.327], [9.013, 8.357, 5.775], [1.593, 8.544, 7.499], [6.886, 9.219, 10.534], [6.5, 4.325, 5.174], [5.636, 9.013, 9.546], [8.612, 5.899, 11.933], [5.953, 2.95, 5.776], [1.616, 7.991, 8.984], [6.951, 8.049, 11.688], [3.918, 0.04, 8.362], [10.238, 5.227, 9.975], [10.132, 5.406, 11.587], [4.257, 8.968, 8.718], [9.634, 3.344, 5.305], [9.035, 6.769, 5.977], [1.346, 0.962, 8.167], [4.488, 5.68, 12.68], [6.019, 2.462, 12.26], [6.416, 5.857, 5.596], [0.397, 8.528, 9.852], [2.049, 9.017, 6.016], [6.609, 1.884, 9.715], [10.226, 0.905, 8.198], [7.139, 6.381, 9.75], [4.352, 7.884, 7.468], [3.193, 3.701, 6.124], [1.677, 6.396, 8.809], [7.204, 6.474, 11.365], [0.735, 9.336, 5.159], [3.036, 8.426, 9.687], [3.614, 5.381, 11.269], [9.304, 1.963, 7.364], [6.983, 1.669, 11.285], [8.743, 6.346, 7.549], [9.842, 10.011, 7.471], [4.501, 4.405, 13.644], [4.4, 3.028, 5.211], [8.293, 9.156, 9.759], [3.531, 5.275, 6.605], [4.863, 3.877, 9.516], [3.295, 2.752, 11.455], [7.236, 1.981, 5.46], [2.794, 10.474, 6.124], [9.833, 9.723, 5.871], [7.792, 6.409, 5.021], [9.586, 2.57, 12.662], [8.512, 2.14, 11.513], [3.943, 6.858, 6.232], [9.982, 0.58, 9.792], [7.516, 4.09, 8.644], [0.618, 6.493, 12.271], [2.828, 7.73, 5.418], [3.059, 2.506, 7.247], [2.815, 0.906, 7.476], [6.841, 0.037, 11.492], [0.62, 1.161, 15.716], [0.322, 1.506, 12.64], [3.951, 3.494, 16.568], [3.445, 0.418, 13.344], [0.364, 5.637, 21.548], [1.516, 9.193, 13.87], [4.208, 2.256, 13.354], [0.052, 7.959, 13.66], [2.115, 8.302, 20.444], [7.363, 5.638, 21.548], [8.815, 2.876, 14.003], [2.086, 8.792, 18.332], [7.365, 6.89, 19.965], [5.608, 8.573, 18.352], [9.114, 8.301, 20.447], [9.274, 6.084, 17.668], [7.362, 4.166, 20.161], [5.611, 3.05, 20.45], [0.363, 9.417, 20.161], [9.112, 4.49, 21.976], [7.365, 0.386, 21.554], [7.362, 1.64, 19.973], [5.538, 2.043, 14.842], [0.364, 0.385, 21.555], [5.618, 9.739, 21.976], [2.114, 4.488, 21.978], [2.088, 2.546, 16.419], [5.412, 5.913, 17.683], [7.366, 9.419, 20.157], [7.133, 8.974, 16.352], [7.456, 4.923, 17.817], [2.94, 0.794, 16.89], [5.608, 1.682, 21.927], [0.28, 7.387, 15.606], [2.112, 6.93, 21.916], [0.392, 4.896, 18.033], [5.613, 6.933, 21.918], [3.862, 5.638, 21.546], [1.532, 0.699, 14.011], [3.86, 4.165, 20.158], [9.112, 9.737, 21.979], [9.115, 1.68, 21.927], [3.724, 9.783, 17.779], [7.208, 3.737, 16.287], [5.691, 7.578, 16.618], [2.111, 1.678, 21.929], [8.92, 7.706, 16.378], [5.611, 4.492, 21.972], [5.804, 2.224, 16.784], [5.729, 3.502, 18.421], [7.341, 6.403, 16.141], [2.111, 3.048, 20.453], [0.363, 6.89, 19.963], [3.864, 6.89, 19.963], [2.116, 9.736, 21.974], [7.658, 1.196, 16.974], [9.116, 6.931, 21.92], [8.768, 8.318, 14.374], [0.52, 3.891, 16.373], [0.363, 1.638, 19.971], [2.186, 5.863, 17.681], [2.077, 3.378, 18.4], [9.112, 3.05, 20.452], [3.797, 4.757, 18.08], [3.86, 1.639, 19.971], [5.616, 8.302, 20.444], [9.084, 3.64, 18.354], [3.866, 0.385, 21.554], [3.868, 9.418, 20.16], [5.413, 0.543, 17.892], [7.255, 10.113, 17.997], [0.364, 4.165, 20.161], [3.988, 8.526, 16.159], [2.471, 2.538, 14.421], [9.071, 8.939, 18.107], [1.405, 2.552, 11.355], [9.263, 2.478, 16.175], [9.712, 9.3, 12.009], [1.893, 7.518, 16.806], [6.104, 5.658, 12.202], [8.0, 9.283, 13.01], [3.507, 8.817, 14.009], [2.569, 7.02, 11.77], [0.42, 9.726, 18.287], [6.801, 3.936, 14.041]]}, "structure_after_r2SCAN": {"cell_angstrom": [10.5, 10.5, 27.0], "elements": "O O O Si O Si O Si O O O Si Si O Si O Si O O Si O O O Si Si O O O Si Si O Si O Si O Si O Si O Si O O Si O Si O O O O Si O O O O O O O O O O Si O Si O Si O O O O O Si O O O O O Hf O Hf Hf Hf Hf O O O O Hf O O Hf O O Hf O O Hf O O Hf O O O Hf O O O O Hf O Hf Hf O O O Hf O Hf O Hf O Hf O O Hf O O O O O O O O O O Hf Hf O Hf O Hf O O Hf O O O O Li Ca O Li O Li Li Li Li Ca", "tags": "0001011001011100000101101101110001101010100110110100101011000011010100011111211122112121222222122211211121212212221112121112222121121121221221121111111111111", "positions_angstrom": [[5.747, 2.725, 7.365], [1.735, 3.892, 5.396], [0.318, 4.396, 7.543], [6.153, 3.172, 8.842], [6.294, 5.914, 7.225], [3.483, 3.977, 10.396], [3.87, 7.079, 13.124], [0.259, 4.372, 5.916], [9.318, 0.576, 5.135], [10.367, 3.892, 12.076], [5.131, 6.697, 5.129], [9.722, 9.557, 10.403], [0.925, 4.99, 8.918], [2.06, 3.999, 9.535], [8.843, 1.992, 5.795], [10.344, 5.91, 5.512], [7.461, 5.685, 8.327], [9.013, 8.357, 5.775], [1.593, 8.544, 7.499], [6.883, 9.213, 10.507], [6.5, 4.325, 5.174], [5.636, 9.004, 9.522], [8.562, 5.884, 11.914], [5.953, 2.95, 5.776], [1.607, 8.004, 8.988], [6.928, 8.052, 11.664], [3.918, 0.04, 8.362], [10.199, 5.242, 9.945], [10.082, 5.396, 11.558], [4.25, 8.968, 8.717], [9.634, 3.344, 5.305], [9.035, 6.769, 5.977], [1.346, 0.962, 8.167], [4.421, 5.676, 12.633], [5.929, 2.434, 12.195], [6.416, 5.857, 5.596], [0.384, 8.544, 9.843], [2.049, 9.017, 6.016], [6.548, 1.861, 9.667], [10.226, 0.905, 8.198], [7.116, 6.386, 9.735], [4.352, 7.884, 7.468], [3.193, 3.701, 6.124], [1.653, 6.414, 8.801], [7.158, 6.474, 11.352], [0.735, 9.336, 5.159], [3.029, 8.43, 9.68], [3.555, 5.395, 11.216], [9.304, 1.963, 7.364], [6.922, 1.666, 11.237], [8.743, 6.346, 7.549], [9.842, 10.011, 7.471], [4.41, 4.379, 13.56], [4.4, 3.028, 5.211], [8.278, 9.152, 9.71], [3.531, 5.275, 6.605], [4.85, 3.908, 9.492], [3.238, 2.738, 11.372], [7.236, 1.981, 5.46], [2.794, 10.474, 6.124], [9.833, 9.723, 5.871], [7.792, 6.409, 5.021], [9.512, 2.561, 12.58], [8.441, 2.189, 11.408], [3.943, 6.858, 6.232], [9.966, 0.581, 9.779], [7.516, 4.09, 8.644], [0.569, 6.477, 12.24], [2.828, 7.73, 5.418], [3.059, 2.506, 7.247], [2.815, 0.906, 7.476], [6.836, 0.034, 11.458], [0.435, 1.162, 15.586], [0.227, 1.475, 12.53], [3.765, 3.481, 16.45], [3.324, 0.382, 13.257], [0.152, 5.628, 21.42], [1.387, 9.153, 13.847], [4.084, 2.215, 13.283], [-0.069, 7.917, 13.641], [1.903, 8.292, 20.316], [7.15, 5.629, 21.42], [8.714, 2.848, 13.907], [1.882, 8.788, 18.199], [7.152, 6.881, 19.837], [5.396, 8.556, 18.221], [8.901, 8.292, 20.319], [9.067, 6.064, 17.564], [7.149, 4.157, 20.033], [5.398, 3.041, 20.322], [0.15, 9.407, 20.033], [8.899, 4.481, 21.848], [7.152, 0.376, 21.426], [7.149, 1.63, 19.845], [5.412, 2.006, 14.746], [0.151, 0.376, 21.427], [5.405, 9.729, 21.848], [1.901, 4.479, 21.85], [1.904, 2.552, 16.3], [5.211, 5.903, 17.565], [7.154, 9.41, 20.029], [6.934, 8.952, 16.232], [7.258, 4.92, 17.708], [2.74, 0.776, 16.738], [5.396, 1.673, 21.799], [0.107, 7.318, 15.548], [1.899, 6.921, 21.788], [0.195, 4.889, 17.918], [5.401, 6.924, 21.79], [3.65, 5.628, 21.418], [1.403, 0.664, 13.935], [3.647, 4.155, 20.03], [8.899, 9.728, 21.851], [8.902, 1.671, 21.799], [3.517, 9.774, 17.656], [7.028, 3.72, 16.184], [5.486, 7.566, 16.492], [1.898, 1.669, 21.801], [8.724, 7.69, 16.29], [5.398, 4.483, 21.844], [5.625, 2.21, 16.693], [5.521, 3.495, 18.302], [7.149, 6.391, 16.029], [1.899, 3.038, 20.325], [0.15, 6.88, 19.835], [3.651, 6.881, 19.835], [1.903, 9.726, 21.846], [7.465, 1.173, 16.877], [8.903, 6.922, 21.792], [8.644, 8.337, 14.305], [0.331, 3.889, 16.252], [0.15, 1.628, 19.843], [1.993, 5.847, 17.57], [1.877, 3.363, 18.271], [8.899, 3.041, 20.324], [3.602, 4.747, 17.967], [3.648, 1.63, 19.843], [5.404, 8.292, 20.316], [8.884, 3.626, 18.231], [3.653, 0.376, 21.426], [3.655, 9.408, 20.032], [5.211, 0.528, 17.776], [7.044, 10.087, 17.881], [0.151, 4.156, 20.033], [3.798, 8.535, 16.031], [2.326, 2.514, 14.298], [8.869, 8.923, 17.998], [1.354, 2.557, 11.319], [9.081, 2.454, 16.103], [9.64, 9.306, 11.978], [1.739, 7.506, 16.687], [6.038, 5.663, 12.16], [7.927, 9.352, 12.985], [3.387, 8.827, 13.962], [2.467, 7.002, 11.819], [0.213, 9.702, 18.167], [6.693, 3.89, 13.962]]}, "run_times": ["melt and quench of 2 cells with the learned potential PET-MAD, 64 runs (157 atoms): 1,968 to 5,883 s each on 4 vCPUs (AMD EPYC, Intel Xeon).", "r²SCAN relaxation, 127 runs (157 atoms): 94 to 970 s each on 16 vCPUs (AMD EPYC, Intel Xeon).", "HSE06 single point, 4 runs (157 atoms): 369 to 795 s each on 16 vCPUs (AMD EPYC, Intel Xeon)."]}